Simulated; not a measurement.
{"formula": "La2Pt3Ga2", "space_group": "Cmcm", "property": "Bader charges", "method": {"name": "r²SCAN, with Bader's analysis of the density", "program": "our DFT code", "known_error": "In our tests on over 100 crystals, our DFT code's and VASP's mean charges of an element differed by 0.01 e in the median, and by about 0.3 e at most, in perchlorates, where our DFT code's match a calculation with all the electrons."}, "notes": ["Sites are numbered by element in the order of the structure's list, and are given only where an element's atoms differ by 0.05 e or more.", "A Bader charge is not an oxidation state: in a salt it's usually smaller, and in an alloy it also counts how the atoms share the space.", "Our own script averages the atoms' charges, and gives any maximum of the density on a bond between two like atoms of a non-metal or metalloid to those atoms.", "Electrons between the atoms, as in an electride, count as an atom's unless the density has a maximum there.", "The values leave out spin–orbit coupling."], "structure": {"cell": {"a": 4.14, "b": 19.302, "c": 7.447}, "sites": [["La", "4c", 0, 0.0619, 0.25], ["La", "4c", 0, 0.8535, 0.25], ["Pt", "4c", 0, 0.2281, 0.25], ["Pt", "8f", 0, 0.4321, 0.0339], ["Ga", "8f", 0, 0.3031, 0.5559]], "relaxed_in": "r²SCAN", "starting_structure": "a calculated one from the Alexandria database"}, "values": {"mean_charges_e": {"La": 1.61, "Pt": -1.32, "Ga": 0.36}, "charges_of_unlike_sites_e": {"La1": 1.66, "La2": 1.57, "Pt1": -1.46, "Pt2": -1.24}, "mean_basin_volumes_Å3": {"La": 20.7, "Pt": 25.8, "Ga": 14.9}}, "ground_state": {"method": "r²SCAN", "program": "our DFT code", "energy_above_hull_meV_per_atom": 0, "magnetic_order": "none"}, "run_times": {"this_property": ["Our DFT code, r²SCAN single point with Bader charges (14 atoms, 320 k-points): 20 s on 16 vCPUs (AMD EPYC)."]}}